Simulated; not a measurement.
{"material": "amorphous SiO₂/largely crystalline HfO₂ with an oxide layer of 75% Sr and 25% Zr", "family": "dipole layers between amorphous silica and largely crystalline hafnia", "design": {"dopant": "Sr", "codopant": "Zr", "share": 25}, "added_cations_1e14_per_cm2": {"Sr": 5.44, "Zr": 1.81}, "method": "Learned potentials made this structure. NEP89 quenched the two films, and PET-MAD relaxed them, and then, with every mass set to 25 u, melted the middle of the stack at 5000 K, held it at 3200 K for 4.5 ps, cooled it to 1400 K in 9 ps and then to 100 K, and relaxed it. r²SCAN at 500 eV (PAW, Γ point, dipole correction) then relaxed it for up to 12 steps, towards 0.12 eV/Å. Atoms tagged 0 stayed where the potentials put them, and those tagged 2 moved as one body. The undoped stacks' and crystalline oxides' values were calculated beforehand in the DFT code, with the same PAW files. A threshold shift is the vacuum step of a blank, which is the same stack with a layer of HfO₂, less this stack's.", "check_against_measurements": "This method missed its check: for six elements, differences between mean shifts were 0.32 V off, where 0.25 was allowed and predicting no change gives 0.44. That supports a large change's direction, and not its size. The other quantities are unchecked. Measured with Sr alone, in other stacks: the most negative of five caps of unknown dose (Kirsch et al., Applied Physics Letters, 2008), whose shifts were 0.25 to 0.6 V in size (Sivasubramani et al., VLSI Symposium 2007). No measured shift was compared for Zr.", "limits": "There is no silicon channel, gate metal or fixed charge, and the layer was put at the interface by hand. The potentials have no explicit long-range electrostatics. PET-MAD's energies favour large dipoles more than r²SCAN's do, so it probably exaggerates differences between layers. The slab's free faces can set its gap. The melt's height is fixed by an assumed volume for each oxide, which the added thickness mostly repeats.", "note": "This is one small glass. Its step scatters from glass to glass by 0.6 to 1.2 V, depending on the layer, so only the mean of many is a prediction. A state's shares are as the DFT code divides it among the atoms, and another division would give other shares.", "zero_of_the_shifts": "The blank only adds HfO₂ to HfO₂, which should shift nothing, yet its vacuum step lies 0.26 ± 0.05 V from that of the stack with no layer, for an unknown cause. So the zero of these shifts is unsure by about that much, and those from the blank were mostly more negative than the measured ones.", "threshold_shift_of_all_cells_V": {"mean": -1.057, "standard_error": 0.075, "cells": 128, "mean_from_the_stack_with_no_layer": -0.793}, "r2SCAN": {"vacuum_step_hafnia_less_silica_eV": -0.238, "slab_gap_eV": 3.938, "highest_filled_state_shares": {"Si": 0.0, "O": 0.95, "Hf": 0.05, "Zr": 0.0, "Sr": 0.0}, "lowest_empty_state_shares": {"Si": 0.04, "O": 0.49, "Hf": 0.4, "Zr": 0.04, "Sr": 0.03}, "threshold_shift_V": -1.854, "largest_force_left_eV_per_angstrom": 0.104, "dopants": {"Sr": {"effective_coordination_number": 5.04, "oxygen_bond_angstrom": 2.518, "share_of_its_oxygens_on_Si": 0.52, "share_of_its_oxygens_on_Hf": 0.62}, "Zr": {"effective_coordination_number": 5.12, "oxygen_bond_angstrom": 2.076, "share_of_its_oxygens_on_Si": 0.2, "share_of_its_oxygens_on_Hf": 0.8}}, "Si_O_Si_bridges": 42, "oxygens_on_one_Si": 13, "O_O_bonds": 0}, "structure_from_the_learned_potentials": {"cell_angstrom": [10.5, 10.5, 29.0], "elements": "Si O Si Si Si O O O O Si O O Si O O O O O Si O O Si O O Si Si O Si O Si O O O O Si O O Si O Si O O O Si Si O Si Si Si O Si O O O Si O O O O O O O O Si O O O O O Si O O O Hf Hf Hf Hf Hf Hf O Hf O Hf O O O O O Hf Hf O O O O Hf O O O Hf O O O O O Hf O O O O Hf Hf Hf Hf O O O O O O O O Hf O Hf O O O Hf O O O O Hf O O O O Hf O Hf O O Hf O Zr Sr Sr O Zr O Sr O O O O Sr Sr O O Sr O O", "tags": "111101100011101111100011001001100010010001111001001111000110010000110111121221211111212122211222211112121211212212112211112112211122112222221222111111111111111111", "positions_angstrom": [[8.998, 8.402, 11.841], [3.958, 0.37, 14.55], [6.192, 9.403, 11.355], [2.187, 7.116, 9.531], [8.864, 7.868, 6.381], [9.757, 3.508, 17.824], [1.289, 5.748, 9.874], [5.533, 2.681, 6.718], [7.373, 4.471, 6.078], [2.384, 2.802, 8.934], [5.325, 7.12, 16.447], [9.491, 4.427, 10.394], [9.198, 2.228, 14.013], [10.433, 10.126, 8.609], [4.868, 10.225, 10.527], [8.928, 1.213, 9.877], [9.1, 8.032, 10.246], [3.103, 1.509, 9.665], [7.783, 7.593, 9.414], [9.747, 3.645, 5.43], [7.304, 3.575, 8.523], [9.928, 2.061, 5.81], [1.29, 4.295, 12.092], [9.597, 9.983, 11.844], [4.35, 5.27, 8.838], [6.373, 3.944, 7.229], [2.186, 7.992, 10.847], [0.784, 9.171, 7.597], [3.167, 4.187, 8.719], [2.372, 3.142, 12.751], [9.034, 2.007, 12.373], [6.188, 0.344, 5.7], [8.029, 0.079, 7.545], [1.421, 7.861, 8.283], [0.652, 4.443, 10.564], [2.064, 2.247, 7.471], [4.922, 0.519, 8.052], [5.207, 3.591, 11.134], [10.311, 8.581, 6.46], [8.949, 4.845, 6.211], [3.718, 6.763, 8.918], [3.152, 5.907, 15.335], [7.426, 8.436, 12.251], [8.474, 4.654, 9.08], [4.692, 0.991, 9.595], [1.906, 10.106, 6.914], [2.13, 1.106, 6.337], [8.627, 0.772, 11.423], [5.07, 1.144, 6.552], [5.334, 5.141, 7.57], [3.931, 9.537, 13.629], [5.196, 9.296, 12.688], [7.091, 0.322, 11.528], [7.632, 5.96, 9.571], [7.746, 10.481, 5.939], [3.649, 1.097, 5.754], [9.071, 6.394, 5.706], [5.083, 4.941, 10.242], [3.748, 3.272, 11.851], [9.815, 1.931, 7.439], [0.899, 1.515, 5.339], [5.465, 2.323, 10.108], [9.45, 4.824, 7.768], [9.256, 0.728, 8.378], [8.181, 7.773, 7.866], [7.981, 8.925, 5.5], [2.854, 3.325, 14.286], [6.329, 3.767, 12.245], [8.751, 1.072, 5.222], [3.85, 7.273, 15.814], [6.517, 8.451, 9.96], [1.067, 3.061, 9.808], [5.133, 9.034, 18.98], [6.946, 9.146, 23.349], [3.287, 4.082, 16.167], [8.696, 6.562, 22.25], [5.193, 1.31, 22.247], [1.102, 2.376, 17.904], [5.194, 6.559, 22.251], [3.151, 2.983, 18.022], [6.675, 4.866, 19.741], [5.233, 3.912, 15.617], [6.362, 5.238, 16.597], [5.345, 1.085, 20.17], [1.692, 10.441, 23.718], [8.439, 3.717, 19.998], [10.449, 5.153, 21.77], [7.085, 0.691, 17.91], [10.445, 9.148, 23.349], [1.694, 6.56, 22.254], [10.441, 10.402, 21.765], [1.389, 1.035, 19.662], [9.785, 7.315, 12.684], [3.442, 10.397, 21.763], [10.445, 3.896, 23.351], [6.946, 2.423, 21.959], [1.692, 2.746, 23.775], [5.128, 3.756, 20.062], [8.699, 7.467, 18.478], [1.993, 1.129, 16.575], [4.262, 5.272, 17.849], [8.696, 7.997, 23.776], [0.944, 9.324, 15.333], [5.194, 10.438, 23.72], [6.636, 10.22, 19.642], [10.446, 7.679, 21.959], [9.883, 0.99, 17.891], [8.003, 5.402, 15.546], [8.692, 10.439, 23.724], [4.254, 7.226, 18.67], [8.696, 1.311, 22.249], [3.445, 9.146, 23.348], [10.239, 10.331, 19.582], [1.694, 8.0, 23.778], [6.923, 3.764, 17.906], [7.047, 6.356, 18.237], [6.946, 10.396, 21.764], [3.444, 7.672, 21.962], [0.386, 8.701, 18.646], [5.309, 6.422, 20.172], [9.647, 3.777, 14.244], [8.225, 2.266, 18.492], [10.444, 2.43, 21.956], [1.733, 0.574, 14.668], [10.176, 6.049, 17.961], [6.945, 7.673, 21.96], [8.691, 5.188, 23.721], [3.352, 4.45, 19.586], [8.59, 1.094, 20.14], [3.846, 8.156, 14.485], [5.194, 2.746, 23.774], [3.441, 5.145, 21.768], [10.085, 4.778, 19.614], [2.645, 6.426, 19.577], [6.942, 5.147, 21.766], [3.444, 2.423, 21.96], [5.192, 5.188, 23.723], [3.443, 3.895, 23.351], [8.696, 2.747, 23.777], [1.692, 1.312, 22.246], [0.468, 6.429, 15.391], [5.195, 7.998, 23.774], [6.945, 3.894, 23.349], [1.694, 5.189, 23.73], [0.699, 7.977, 16.716], [5.567, 2.189, 13.998], [1.614, 7.17, 13.23], [1.742, 1.665, 12.724], [9.995, 4.87, 16.037], [1.336, 3.814, 19.59], [8.147, 5.333, 12.907], [2.934, 7.913, 17.039], [10.3, 1.21, 14.63], [2.399, 9.62, 13.08], [1.256, 3.867, 16.426], [8.608, 10.375, 15.978], [3.599, 0.505, 18.698], [8.404, 9.098, 19.544], [7.813, 1.828, 14.73], [1.611, 10.363, 10.969], [9.131, 8.204, 16.684], [8.818, 6.322, 20.188]]}, "structure_after_r2SCAN": {"cell_angstrom": [10.5, 10.5, 29.0], "elements": "Si O Si Si Si O O O O Si O O Si O O O O O Si O O Si O O Si Si O Si O Si O O O O Si O O Si O Si O O O Si Si O Si Si Si O Si O O O Si O O O O O O O O Si O O O O O Si O O O Hf Hf Hf Hf Hf Hf O Hf O Hf O O O O O Hf Hf O O O O Hf O O O Hf O O O O O Hf O O O O Hf Hf Hf Hf O O O O O O O O Hf O Hf O O O Hf O O O O Hf O O O O Hf O Hf O O Hf O Zr Sr Sr O Zr O Sr O O O O Sr Sr O O Sr O O", "tags": "111101100011101111100011001001100010010001111001001111000110010000110111121221211111212122211222211112121211212212112211112112211122112222221222111111111111111111", "positions_angstrom": [[8.949, 8.41, 11.834], [3.94, 0.131, 14.53], [6.15, 9.38, 11.336], [2.185, 7.087, 9.515], [8.864, 7.868, 6.381], [9.654, 3.502, 17.682], [1.263, 5.735, 9.848], [5.533, 2.681, 6.718], [7.373, 4.471, 6.078], [2.384, 2.802, 8.934], [5.252, 6.84, 15.995], [9.472, 4.421, 10.376], [9.213, 2.328, 13.917], [10.433, 10.126, 8.609], [4.86, 10.231, 10.504], [8.869, 1.185, 9.861], [9.08, 8.051, 10.238], [3.091, 1.506, 9.656], [7.769, 7.594, 9.405], [9.747, 3.645, 5.43], [7.304, 3.575, 8.523], [9.928, 2.061, 5.81], [1.278, 4.262, 12.047], [9.531, 9.988, 11.856], [4.35, 5.27, 8.838], [6.373, 3.944, 7.229], [2.201, 7.932, 10.843], [0.784, 9.171, 7.597], [3.167, 4.187, 8.719], [2.311, 3.027, 12.638], [8.985, 2.053, 12.296], [6.188, 0.344, 5.7], [8.029, 0.079, 7.545], [1.421, 7.861, 8.283], [0.623, 4.421, 10.53], [2.064, 2.247, 7.471], [4.922, 0.519, 8.052], [5.191, 3.596, 11.144], [10.311, 8.581, 6.46], [8.949, 4.845, 6.211], [3.718, 6.763, 8.918], [3.089, 5.537, 15.035], [7.374, 8.418, 12.219], [8.465, 4.657, 9.076], [4.675, 1.003, 9.589], [1.906, 10.106, 6.914], [2.13, 1.106, 6.337], [8.578, 0.779, 11.416], [5.07, 1.144, 6.552], [5.334, 5.141, 7.57], [3.805, 9.358, 13.535], [5.113, 9.206, 12.614], [7.04, 0.32, 11.576], [7.62, 5.965, 9.559], [7.746, 10.481, 5.939], [3.649, 1.097, 5.754], [9.071, 6.394, 5.706], [5.077, 4.946, 10.246], [3.729, 3.295, 11.853], [9.815, 1.931, 7.439], [0.899, 1.515, 5.339], [5.442, 2.337, 10.101], [9.45, 4.824, 7.768], [9.256, 0.728, 8.378], [8.181, 7.773, 7.866], [7.981, 8.925, 5.5], [2.637, 2.907, 14.227], [6.312, 3.735, 12.253], [8.751, 1.072, 5.222], [3.736, 6.939, 15.46], [6.495, 8.449, 9.93], [1.037, 3.061, 9.752], [5.159, 8.881, 18.672], [6.71, 9.069, 23.15], [3.225, 3.754, 16.092], [8.46, 6.485, 22.051], [4.958, 1.233, 22.048], [1.02, 2.392, 17.86], [4.958, 6.483, 22.052], [3.036, 2.89, 18.031], [6.485, 4.729, 19.567], [5.151, 3.598, 15.386], [6.217, 4.968, 16.356], [5.132, 0.906, 19.934], [1.457, 10.364, 23.519], [8.282, 3.598, 19.85], [10.213, 5.076, 21.572], [7.054, 0.617, 17.673], [10.209, 9.072, 23.151], [1.458, 6.483, 22.055], [10.206, 10.326, 21.566], [1.18, 1.103, 19.678], [9.709, 7.315, 12.681], [3.207, 10.321, 21.564], [10.209, 3.82, 23.152], [6.71, 2.346, 21.76], [1.456, 2.67, 23.576], [4.978, 3.628, 19.93], [8.353, 7.322, 18.219], [2.022, 1.291, 16.444], [4.281, 5.021, 17.543], [8.46, 7.921, 23.578], [0.893, 9.492, 15.412], [4.958, 10.362, 23.521], [6.542, 10.189, 19.405], [10.21, 7.602, 21.76], [9.849, 0.977, 17.757], [7.953, 5.381, 15.504], [8.457, 10.362, 23.525], [4.397, 7.055, 18.248], [8.46, 1.234, 22.05], [3.209, 9.069, 23.149], [10.125, 10.268, 19.421], [1.459, 7.923, 23.579], [6.836, 3.66, 17.738], [6.637, 6.297, 18.014], [6.711, 10.319, 21.565], [3.208, 7.596, 21.763], [0.79, 8.954, 18.516], [5.07, 6.247, 19.977], [9.632, 3.884, 14.105], [8.143, 2.188, 18.295], [10.208, 2.354, 21.758], [1.773, 0.657, 14.555], [9.986, 6.079, 17.868], [6.71, 7.596, 21.761], [8.456, 5.112, 23.522], [3.242, 4.463, 19.428], [8.378, 0.985, 19.937], [3.665, 7.842, 14.13], [4.959, 2.67, 23.575], [3.205, 5.069, 21.569], [9.877, 4.727, 19.461], [2.672, 6.39, 19.087], [6.706, 5.07, 21.567], [3.208, 2.347, 21.761], [4.957, 5.111, 23.525], [3.207, 3.818, 23.152], [8.46, 2.67, 23.578], [1.456, 1.235, 22.047], [0.461, 6.476, 15.322], [4.959, 7.921, 23.575], [6.709, 3.818, 23.15], [1.459, 5.113, 23.531], [0.733, 8.028, 16.686], [5.646, 1.873, 13.838], [1.536, 6.924, 13.084], [1.687, 1.58, 12.408], [9.99, 4.917, 15.948], [1.192, 3.897, 19.454], [7.991, 5.43, 12.965], [2.941, 7.685, 16.69], [10.362, 1.342, 14.477], [2.276, 9.579, 13.031], [1.211, 3.914, 16.393], [8.802, 10.373, 15.776], [3.252, 0.107, 18.792], [8.373, 8.973, 19.295], [7.866, 1.892, 14.684], [1.57, 10.265, 10.887], [9.156, 8.245, 16.664], [8.5, 6.226, 19.956]]}, "run_times": ["melt and quench of 2 cells with the learned potential PET-MAD, 64 runs (162 atoms): 3,407 to 6,170 s each on 4 vCPUs (AMD EPYC).", "r²SCAN relaxation, 128 runs (162 atoms): 111 to 1,262 s each on 16 vCPUs (AMD EPYC, Intel Xeon).", "HSE06 single point, 4 runs (162 atoms): 439 to 702 s each on 16 vCPUs (AMD EPYC)."]}